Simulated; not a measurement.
{"formula": "Nb3WMo", "space_group": "C2/m", "property": "orbital make-up of the electronic states", "method": {"name": "r²SCAN, with Löwdin's projections of the states", "program": "our DFT code", "known_error": "In our tests on 61 crystals, our DFT code and VASP agreed within 0.05 eV on a centre and 1 point on a share nine times in ten, but another choice of orbitals often changes a share by 10 to 60% of itself, and typically moves a centre by 0.1 eV, or by 0.3 for an early metal's d and 0.7 for a metal's p."}, "notes": ["Our DFT code projects the states on free atoms' orbitals, made orthogonal by Löwdin's method, and our own script averages over energy, so counts and shares are approximate.", "A shell's centre is the mean energy of the middle 80% of its filled states, over all its element's atoms, and its marks are the means around their 10% and 90% points. Its count includes its share of the bonds, so a formally empty shell has one too.", "Energies are from the Fermi level, and states are counted down to −17 eV. A shell may have gaps between its marks, so its centre is a mean and needn't be a level. Weight in a distant band can pull a mark far out, and the centre too.", "Densities of states are of both spins, and are converged to about 5%, except beside narrow peaks and in dips. Those at the Fermi level are averaged over about 0.1 eV, so beside a steep edge they take in its tail.", "The rest of the states lies in shells that aren't named, such as most elements' outer s, or in no orbital, as between the atoms. Most metals' empty p shells aren't projected on, so their neighbours' counts and shares take in part of that weight.", "These states are calculated without spin–orbit coupling, which would split W 5d."], "structure": {"cell": {"a": 13.386, "b": 4.554, "c": 5.629, "beta": 98.05}, "sites": [["Nb", "4i", 0.0045, 0, 0.2523], ["Nb", "4i", 0.2019, 0, 0.6501], ["Nb", "4i", 0.3954, 0, 0.048], ["W", "4i", 0.4029, 0, 0.5484], ["Mo", "4i", 0.1994, 0, 0.152]], "relaxed_in": "r²SCAN", "starting_structure": "a calculated one from the Open Quantum Materials Database"}, "values": {"filled_shells": {"Nb 4d": {"electrons_per_atom": 4.2, "centre_eV": -1.97, "lower_mark_eV": -3.8, "upper_mark_eV": -0.5}, "W 5d": {"electrons_per_atom": 4.9, "centre_eV": -2.01, "lower_mark_eV": -3.7, "upper_mark_eV": -0.5}, "Mo 4d": {"electrons_per_atom": 5.3, "centre_eV": -1.93, "lower_mark_eV": -3.7, "upper_mark_eV": -0.5}}, "states_at_the_fermi_level_per_eV_per_atom": 0.7, "mean_states_per_eV_per_atom_in_ranges_from_the_fermi_level": {"−1.5 to 0 eV": 1.27, "−0.3 to 0 eV": 0.94, "0 to 0.3 eV": 0.56, "0 to 1.5 eV": 0.49}, "shares_at_the_fermi_level_percent": {"Nb 4d": 52, "W 5d": 15, "Mo 4d": 15, "the rest": 18}, "states_at_the_fermi_level_per_eV_per_atom_of_its_element": {"Nb 4d": 0.61, "W 5d": 0.53, "Mo 4d": 0.52}}, "ground_state": {"method": "r²SCAN", "program": "our DFT code", "energy_above_hull_meV_per_atom": 3, "magnetic_order": "none"}, "notes_on_the_results": {"notes": ["Within 1.5 eV of the Fermi level the density of states, per eV and atom and averaged over about 0.1 eV, is highest (1.79) at −0.70 eV. It stays above half of that from −2.28 to −0.12 eV, which reaches beyond those 1.5 eV. Within 1.5 eV of the Fermi level it is lowest (0.41) at +0.65 eV."]}, "run_times": {"this_property": ["Our DFT code, r²SCAN single point with density of states (10 atoms, 448 k-points, 2,700-point k-mesh for the density of states): 63 s on 16 vCPUs (AMD EPYC)."]}}